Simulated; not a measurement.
{"formula": "Na2CaNpO4", "space_group": "P2/m", "property": "band gap", "method": {"name": "HSE06, without phonons or spin–orbit coupling", "program": "dft", "known_error": "We have no test on such magnets, and in our tests on four magnetic dioxides of actinides HSE06 missed the measured gap by 0.3 eV on average."}, "notes": ["The least direct gap is taken within one spin.", "Spin–orbit coupling, which is left out, splits a partly filled f shell, and may change this gap markedly.", "Coordinates of k are in the reciprocal axes of the conventional cell.", "The remaining notes are on the crystal's structure and ground state.", "A partly filled 5f shell has several states in r²SCAN, and a calculation can end in one that is up to 0.1 eV per atom above the lowest, with another gap and another ranking of the magnetic orders.", "The ground state's moments on neptunium are the spins alone, without the orbital moments that spin–orbit coupling brings. The real moments on neptunium, and their order, may be quite different, or they may vanish.", "r²SCAN puts the filled 5f levels of neptunium too high and the empty ones too low, so the real gap may be much wider than r²SCAN's, as it was by 1.5 to 2 eV in our tests of three dioxides.", "r²SCAN can choose the wrong magnetic order, or give one to a crystal that really has none."], "caution": "Some of these results are doubtful; see the notes after them.", "values": {"band_gap_eV": 3.07, "gap_type": "indirect", "valence_top_at": "zone-boundary point k = (0.5, 0, 0)", "conduction_bottom_at": "zone-boundary point k = (0.5, 0, −0.5)", "least_direct_gap_eV": 3.13, "least_direct_gap_at": "zone-boundary point k = (0.5, 0, −0.5)", "band_gap_with_spin_orbit_eV": null}, "structure": {"cell": {"a": 5.814, "b": 3.48, "c": 5.921, "beta": 109.17}, "sites": [["Na", "1a", 0, 0, 0], ["Na", "1f", 0, 0.5, 0.5], ["Ca", "1e", 0.5, 0.5, 0], ["Np", "1g", 0.5, 0, 0.5], ["O", "2m", 0.2874, 0, 0.7434], ["O", "2n", 0.2807, 0.5, 0.2723]], "relaxed_in": "r²SCAN", "starting_structure": "a calculated one from the Alexandria database"}, "ground_state": {"method": "r²SCAN", "program": "dft", "energy_above_hull_meV_per_atom": null, "band_gap_eV": 1.13, "band_gap_with_spin_orbit_eV": 1.14, "magnetic_order": "ferromagnetic", "kind_of_order_is_decided_in_this_method": false}, "notes_on_the_results": {"notes": ["Both edges belong to the majority spin.", "HSE06's state is the lower of two that were found with the d or f orbitals filled differently, by 8 meV per atom.", "HSE06 with spin–orbit coupling isn't set up here for magnets. The change that the coupling makes in r²SCAN would leave a gap of 3.09 eV, but what it does to this partly filled shell there needn't hold in HSE06.", "The remaining notes are on the crystal's structure and ground state.", "The magnetic order is undecided, since the states that were compared may fill their orbitals differently.", "A run with spin–orbit coupling can settle in several states, so it was started both afresh and from the saved density of a run without the coupling. The start from the density gives the values with the coupling, since it ended 104 meV per Np atom below the fresh start, which had a gap of 1.07 eV. The run without the coupling on the same k-mesh was started from the saved density too, since a fresh one doesn't reliably find the ground state. These starts can't rule out a still lower state. Each run that read the density was on the DFT code, and its time includes a repeat of the run that saved it."]}, "run_times": {"this_property": ["HSE06 single point with band energies, 2 runs (8 atoms, 54 k-points, bands at 6 k-points, spin-polarised): 2.1 to 3.9 min each on 16 vCPUs (Intel Xeon).", "PBEsol+U single point, 2 runs (8 atoms, 30 k-points, spin-polarised): 10 to 14 s each on 4 vCPUs (Intel Xeon).", "PBEsol+U search for the lowest filling of the orbitals (8 atoms, 30 k-points, spin-polarised, light settings): 98 s on 4 vCPUs (Intel Xeon).", "Together these used 1.7 vCPU-hours."]}}